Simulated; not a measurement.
{"formula": "Ho3Cu4Sn4", "space_group": "C2/m", "property": "optical response and colour of a metal", "method": {"name": "r²SCAN", "program": "our DFT code", "known_error": "In our tests on 21 metals, its reflectance near 633 nm missed the measured one by 4 percentage points in the median, but by 19 to 28 in copper, TiN and AuAl₂, and in an earlier test by 38 in VN."}, "notes": ["The spectrum is that of independent particles, without local fields or spin–orbit coupling. The free electrons' damping isn't calculated, but taken as 0.1 eV. The transitions between bands are smeared by 0.1 eV, and their lifetimes, which would smooth peaks and dips, are left out.", "A reflectance is a flat surface's at normal incidence, and the colour is that of its mirror reflection in daylight. They and ε are means over polarisations. The film is free-standing and has that mean ε, and the sunlight is AM1.5G. The sphere is far smaller than the wavelength, and a value for a range is a mean over photon energy. The dip is the lowest clear local minimum from 390 to 750 nm, and its place is only rough.", "r²SCAN puts the filled d bands of Cu too high, so any transitions from them begin too low, in a true metal by some tenths of an eV. The 4f electrons of Ho are held in the core, so every transition from or to them is missing.", "The lowest plasmon is taken as the first energy at which ε₁ rises through zero with an ε₂ under 2, or under 5 if that zero is sharp. The strongest peak of energy loss can lie far higher. Over 8 eV ε₁ often grazes zero, so the plasmon can be many eV wide, and another zero could have counted. Its energy hasn't been tested against measurement.", "The remaining notes are on the crystal's structure and ground state.", "Ho is calculated as trivalent, with its 4f electrons held in the core, so their moment and levels are left out. Its PAW file is pslibrary's, regenerated with an added f projector that was set by agreement with VASP.", "r²SCAN puts grey tin, the reference for Sn, about 0.1 eV per atom too far below white tin, the metal (against the real difference in Mehl et al., arXiv:2010.07168). So a metal's formation energy can be about 0.1 eV too high for each Sn atom, as our fit to measured intermetallics also finds, with a wide scatter. That changes its energy above the hull only where elemental Sn is a competing phase.", "The ground state's values with spin–orbit coupling are our DFT code's without it, plus the changes that VASP finds in r²SCAN, since our DFT code can't add it with our PAW files that hold 4f electrons in the core."], "structure": {"cell": {"a": 16.072, "b": 4.417, "c": 6.916, "beta": 114.97}, "sites": [["Ho", "2a", 0, 0, 0], ["Ho", "4i", 0.131, 0, 0.644], ["Cu", "4i", 0.318, 0, 0.6246], ["Cu", "4i", 0.3399, 0, 0.0196], ["Sn", "4i", 0.217, 0, 0.2015], ["Sn", "4i", 0.4913, 0, 0.6942]], "relaxed_in": "r²SCAN", "starting_structure": "a calculated one from the Materials Project"}, "values": {"unscreened_plasma_energy_of_free_electrons_eV": 3.16, "least_unscreened_plasma_energy_over_polarisations_eV": 2.51, "polarisation_of_plasmon_and_onset": "in the direction in which the crystal conducts best", "lowest_plasmon_eV": 14.29, "interband_onset_eV": null, "reflectance_percent": {"450 nm": 50, "550 nm": 49, "633 nm": 48, "650 nm": 48}, "permittivity_at_633_nm": {"ε1": 6.4, "ε2": 18}, "dip_in_reflectance": {"wavelength_nm": 600, "reflectance_percent": 46}, "interband_ε2": {"0.5 eV": 29, "0.75 eV": 22, "1 eV": 18, "1.25 eV": 17, "1.5 eV": 24, "2 eV": 17, "3 eV": 18, "5 eV": 8.5}, "colour_CIELAB": {"L*": 75, "a*": -2, "b*": -2, "C*": 2}, "sunlight_absorbed_by_an_opaque_piece_percent": 49, "daylight_through_a_10_nm_film_percent": 23, "width_of_hyperbolic_range_eV": 0.0, "absorption_of_a_small_sphere_in_water_um2_per_um3": {"400 to 700 nm": 12, "700 to 1350 nm": 4.8}, "mean_interband_ε2_from_800_to_2500_nm": 21}, "ground_state": {"method": "r²SCAN", "program": "our DFT code", "energy_above_hull_meV_per_atom": 9, "magnetic_order_without_4f_moments": "none"}, "notes_on_the_results": {"notes": ["The free electrons' plasma energy is 3.16 eV (3.8 along b, 3.0 at 14° from c and 2.5 at 11° from a). The plasmon is given for light polarised in the direction in which the crystal conducts best. That polarisation's ε₁ first rises through zero at 0.95 eV, but with an ε₂ of 19 that is too damped to count as a plasmon. The lowest zero that is sharp, or has little loss, is the plasmon at 14.29 eV.", "Up to 8 eV, the mean ε₂ of the transitions between bands has a local peak of 24 at 1.6 eV. For light polarised in the direction in which the crystal conducts best, the ε₂ of the transitions between bands is already over 1 at 0.3 eV, the lowest energy that is looked at, so no onset is given. A clear window, in which it stays under 1 just above the plasmon, is looked for only where the plasmon lies under 5 eV.", "At 633 nm, depending on the polarisation, the reflectance runs from 45 to 49%, a contrast of 4 points.", "The absorption of a small sphere of it in water has no strong, clear peak between 0.5 and 5 eV, but rises to 63 μm² per μm³ by 5 eV. The sphere's plasmon needs ε₁ near −3.5 and a small ε₂.", "From 2.92 eV to 3.62 eV, ε₁ is negative for one polarisation and positive for another, and that is the widest of several such stretches. But to count as hyperbolic it has to be larger in size than ε₂ in both, and no such range is 0.05 eV wide. Within that stretch it comes nearest at 3.30 eV, where ε is −2.8 + 19i at 12° from c and 2.2 + 16i along b."]}, "run_times": {"this_property": ["Our DFT code, r²SCAN single point with independent-particle optics (11 atoms, 300 k-points, 162 bands, k·p interpolation between the k-points): 61 s on 16 vCPUs (AMD EPYC)."]}}